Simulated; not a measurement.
{"formula": "CrFe2Co", "space_group": "P4/mmm", "property": "optical response and colour of a metal", "method": {"name": "r²SCAN", "program": "dft", "known_error": "In our tests on 21 metals, its reflectance near 633 nm missed the measured one by 4 percentage points in the median, but by 19 to 28 in copper, TiN and AuAl₂, and in an earlier test by 38 in VN."}, "notes": ["The spectrum is that of independent particles, without local fields or spin–orbit coupling. The free electrons' damping isn't calculated, but taken as 0.1 eV. The transitions between bands are smeared by 0.1 eV, and their lifetimes, which would smooth peaks and dips, are left out.", "A reflectance is a flat surface's at normal incidence, and the colour is that of its mirror reflection in daylight. They and ε are means over polarisations. The film is free-standing and has that mean ε, and the sunlight is AM1.5G. The sphere is far smaller than the wavelength, and a value for a range is a mean over photon energy.", "These are the figures of the magnetic order that is given, and can change much with that order. The plasma energy and colour can be far off if the moments are false.", "The lowest plasmon is taken as the first energy at which ε₁ rises through zero with an ε₂ under 2, or under 5 if that zero is sharp. The strongest peak of energy loss can lie far higher. Over 8 eV ε₁ often grazes zero, so the plasmon can be many eV wide, and another zero could have counted. Its energy hasn't been tested against measurement.", "The remaining notes are on the crystal's structure and ground state.", "r²SCAN puts the magnetic metals Cr, Fe and Co too low in energy beside many of their compounds, so one that has been made can seem unstable, most of all where that element is among its competing phases.", "r²SCAN can give a metal moments that are too large, or that the real one lacks, and can choose the wrong order."], "structure": {"cell": {"a": 3.646, "c": 3.525}, "sites": [["Cr", "1a", 0, 0, 0], ["Fe", "2e", 0, 0.5, 0.5], ["Co", "1c", 0.5, 0.5, 0]], "relaxed_in": "r²SCAN", "starting_structure": "a calculated one from the Alexandria database"}, "values": {"unscreened_plasma_energy_of_free_electrons_eV": 4.46, "least_unscreened_plasma_energy_over_polarisations_eV": 3.63, "polarisation_of_plasmon_and_onset": "across c", "lowest_plasmon_eV": 11.53, "interband_onset_eV": null, "reflectance_percent": {"450 nm": 64, "550 nm": 65, "633 nm": 63, "650 nm": 63}, "permittivity_at_633_nm": {"ε1": 4.5, "ε2": 41}, "interband_ε2": {"0.5 eV": 14, "0.75 eV": 16, "1 eV": 15, "1.25 eV": 30, "1.5 eV": 46, "2 eV": 41, "3 eV": 20, "5 eV": 7.4}, "colour_CIELAB": {"L*": 84, "a*": -2, "b*": 1, "C*": 3}, "sunlight_absorbed_by_an_opaque_piece_percent": 39, "daylight_through_a_10_nm_film_percent": 10, "width_of_hyperbolic_range_eV": 0.0, "absorption_of_a_small_sphere_in_water_um2_per_um3": {"400 to 700 nm": 9.0, "700 to 1350 nm": 2.5}, "mean_interband_ε2_from_800_to_2500_nm": 24}, "ground_state": {"method": "r²SCAN", "program": "dft", "energy_above_hull_meV_per_atom": 224, "magnetic_order": "ferrimagnetic"}, "notes_on_the_results": {"notes": ["The free electrons' plasma energy is 4.46 eV (4.8 across c and 3.6 along c). The plasmon is given for light polarised across c, where the crystal conducts best. That polarisation's ε₁ first rises through zero at 0.80 eV, but with an ε₂ of 23 that is too damped to count as a plasmon. The lowest zero that is sharp, or has little loss, is the plasmon at 11.53 eV.", "Up to 8 eV, the mean ε₂ of the transitions between bands has local peaks of 47 at 1.6 eV and 4.3 at 7.4 eV. For light polarised across c, the ε₂ of the transitions between bands is already over 1 at 0.3 eV, the lowest energy that is looked at, so no onset is given. A clear window, in which it stays under 1 just above the plasmon, is looked for only where the plasmon lies under 5 eV.", "At 633 nm, depending on the polarisation, it reflects 62% across c and 66% along c, a contrast of 4 points.", "The absorption of a small sphere of it in water has no strong, clear peak between 0.5 and 5 eV, but rises to 68 μm² per μm³ by 5 eV. The sphere's plasmon needs ε₁ near −3.5 and a small ε₂.", "From 0.57 eV to 0.80 eV, ε₁ is negative for one polarisation and positive for another, and that is the widest of several such stretches. But to count as hyperbolic it has to be larger in size than ε₂ in both, and no such range is 0.05 eV wide. Within that stretch it comes nearest at 0.66 eV, where ε is −16 + 22i across c and 12 + 18i along c."]}, "run_times": {"this_property": ["r²SCAN single point with independent-particle optics (4 atoms, 4,212 k-points, 1,053-point k-mesh for the optics, 71 bands, k·p interpolation between the k-points, spin-polarised): 88 s on 4 vCPUs (AMD EPYC)."]}}